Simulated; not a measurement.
{"formula": "FeCu4Al5", "space_group": "P4/mmm", "property": "Bader charges", "method": {"name": "r²SCAN, with Bader's analysis of the density", "program": "our DFT code", "known_error": "In our tests on over 100 crystals, our DFT code's and VASP's mean charges of an element differed by 0.01 e in the median, and by about 0.3 e at most, in perchlorates, where our DFT code's match a calculation with all the electrons."}, "notes": ["Sites are numbered by element in the order of the structure's list, and are given only where an element's atoms differ by 0.05 e or more.", "A Bader charge is not an oxidation state: in a salt it's usually smaller, and in an alloy it also counts how the atoms share the space.", "Our own script averages the atoms' charges, and gives any maximum of the density on a bond between two like atoms of a non-metal or metalloid to those atoms.", "Electrons between the atoms, as in an electride, count as an atom's unless the density has a maximum there.", "The remaining notes are on the crystal's structure and ground state.", "r²SCAN puts the magnetic metals Cr, Fe and Co too low in energy beside many of their compounds, so one that has been made can seem unstable, most of all where that element is among its competing phases.", "r²SCAN can give a metal moments that are too large, or that the real one lacks, and can choose the wrong order."], "structure": {"cell": {"a": 2.94, "c": 14.63}, "sites": [["Fe", "1a", 0, 0, 0], ["Cu", "2g", 0, 0, 0.1954], ["Cu", "2g", 0, 0, 0.4002], ["Al", "1d", 0.5, 0.5, 0.5], ["Al", "2h", 0.5, 0.5, 0.0905], ["Al", "2h", 0.5, 0.5, 0.2964]], "relaxed_in": "r²SCAN", "starting_structure": "a calculated one from the Alexandria database"}, "values": {"mean_charges_e": {"Fe": -2.23, "Cu": -1.44, "Al": 1.6}, "charges_of_unlike_sites_e": {"Cu1": -1.37, "Cu2": -1.52, "Al1": 1.58, "Al2": 1.78, "Al3": 1.43}, "mean_basin_volumes_Å3": {"Fe": 19.2, "Cu": 17.7, "Al": 7.3}}, "ground_state": {"method": "r²SCAN", "program": "our DFT code", "energy_above_hull_meV_per_atom": 35, "magnetic_order": "antiferromagnetic"}, "run_times": {"this_property": ["Our DFT code, r²SCAN single point with Bader charges, 2 runs (20 atoms, 400 k-points, spin-polarised): 45 to 52 s each on 16 vCPUs (AMD EPYC)."]}}